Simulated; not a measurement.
{"series": "Core levels after adsorption of BF3 on β-Si₃N₄(0001)", "what_changes": "how the surface is ended", "about": "These values are gathered from the members' own records, and the series may have further members that aren't given here. A pair of members is compared in the methods that have both. The methods disagree on it if two put it in opposite orders, each by more than any stated margin, and it's otherwise too close to tell if one is within that margin. Signs are counted likewise. A percentage is null where the mean size is within the margin. Agreement between methods doesn't show that they're right.", "quantities": [{"quantity": "B 1s binding energy from the clean face's vacuum level, in eV", "methods_and_checks": ["Plane-wave PAW DFT in VASP 6.6.1, as the difference of total energies with and without a core hole, corrected on a surface for the hole's periodic images. Each functional takes the same structure, which r²SCAN+rVV10 in our DFT code relaxed, mostly from a learned potential's proposal. Each element's binding energies are tied to one measured line, so the functionals' agreement on their size shows little, and it's their changes between members that test them. The runs have a frozen core, and on our test molecules r²SCAN's 2p shifts of Al, Si, P and S were on average 6 to 7% larger than all-electron PySCF's, by up to 0.6 eV, and some metals' were off by as large a share or more. A small shift whose initial- and final-state parts nearly cancel can be off by a larger one. A member with unlike atoms of an element gives the sort that its note names. Unless the quantity names an element, that atom can be of another element from one member to the next, as the one that binds comes first. Outside metals each face has its own zero, its vacuum level, so a change of binding energy between faces includes that of their potentials, and spectra wouldn't show it as it stands. Members can differ in their site and coverage, and their own records have the known errors."], "members": [{"member": "β-Si₃N₄(0001) with 6.0 NH₂ and 6.0 NH per nm²", "note": "1s of B in BF3, bonded to 3 F, and to N of the surface; its sort is unchecked against measurements", "r²SCAN": 197.65, "HSE06": 197.52, "PBEsol": 197.55}, {"member": "β-Si₃N₄(0001) with 6.0 OH and 6.0 NH per nm²", "note": "1s of B in BF3, bonded to 3 F, and to O of the surface; its sort is unchecked against measurements", "r²SCAN": 199.04, "HSE06": 198.91, "PBEsol": 198.94}], "agreement": {"margin": 0.1, "all methods": {"on_each_member's_sign": {"agree": 2, "disagree": 0}, "on_each_pair's_order": {"agree": 1, "disagree": 0}}, "HSE06 against r²SCAN": {"on_each_member's_sign": {"agree": 2, "disagree": 0}, "on_each_pair's_order": {"agree": 1, "disagree": 0}, "mean_difference": -0.13, "mean_absolute_difference_as_percent_of_the_mean_size": 0.1, "mean_absolute_difference_in_changes_between_members_as_percent_of_their_mean_size": 0.0}, "PBEsol against r²SCAN": {"on_each_member's_sign": {"agree": 2, "disagree": 0}, "on_each_pair's_order": {"agree": 1, "disagree": 0}, "mean_difference": -0.1, "mean_absolute_difference_as_percent_of_the_mean_size": 0.1, "mean_absolute_difference_in_changes_between_members_as_percent_of_their_mean_size": 0.0}}}, {"quantity": "shift from free BF3's B bonded to 3 F, in eV", "methods_and_checks": ["Plane-wave PAW DFT in VASP 6.6.1, as the difference of total energies with and without a core hole, corrected on a surface for the hole's periodic images. Each functional takes the same structure, which r²SCAN+rVV10 in our DFT code relaxed, mostly from a learned potential's proposal. Each element's binding energies are tied to one measured line, so the functionals' agreement on their size shows little, and it's their changes between members that test them. The runs have a frozen core, and on our test molecules r²SCAN's 2p shifts of Al, Si, P and S were on average 6 to 7% larger than all-electron PySCF's, by up to 0.6 eV, and some metals' were off by as large a share or more. A small shift whose initial- and final-state parts nearly cancel can be off by a larger one. A member with unlike atoms of an element gives the sort that its note names. Unless the quantity names an element, that atom can be of another element from one member to the next, as the one that binds comes first. Outside metals each face has its own zero, its vacuum level, so a change of binding energy between faces includes that of their potentials, and spectra wouldn't show it as it stands. Members can differ in their site and coverage, and their own records have the known errors."], "members": [{"member": "β-Si₃N₄(0001) with 6.0 NH₂ and 6.0 NH per nm²", "note": "1s of B in BF3, bonded to 3 F, and to N of the surface; counted from free BF3's B bonded to 3 F; its sort is unchecked against measurements", "r²SCAN": -5.26, "HSE06": -5.34, "PBEsol": -5.19}, {"member": "β-Si₃N₄(0001) with 6.0 OH and 6.0 NH per nm²", "note": "1s of B in BF3, bonded to 3 F, and to O of the surface; counted from free BF3's B bonded to 3 F; its sort is unchecked against measurements", "r²SCAN": -3.87, "HSE06": -3.95, "PBEsol": -3.8}], "agreement": {"margin": 0.1, "all methods": {"on_each_member's_sign": {"agree": 2, "disagree": 0}, "on_each_pair's_order": {"agree": 1, "disagree": 0}}, "HSE06 against r²SCAN": {"on_each_member's_sign": {"agree": 2, "disagree": 0}, "on_each_pair's_order": {"agree": 1, "disagree": 0}, "mean_difference": -0.08, "mean_absolute_difference_as_percent_of_the_mean_size": 1.8, "mean_absolute_difference_in_changes_between_members_as_percent_of_their_mean_size": 0.0}, "PBEsol against r²SCAN": {"on_each_member's_sign": {"agree": 2, "disagree": 0}, "on_each_pair's_order": {"agree": 1, "disagree": 0}, "mean_difference": 0.07, "mean_absolute_difference_as_percent_of_the_mean_size": 1.5, "mean_absolute_difference_in_changes_between_members_as_percent_of_their_mean_size": 0.0}}}, {"quantity": "F 1s binding energy from the clean face's vacuum level, in eV", "methods_and_checks": ["Plane-wave PAW DFT in VASP 6.6.1, as the difference of total energies with and without a core hole, corrected on a surface for the hole's periodic images. Each functional takes the same structure, which r²SCAN+rVV10 in our DFT code relaxed, mostly from a learned potential's proposal. Each element's binding energies are tied to one measured line, so the functionals' agreement on their size shows little, and it's their changes between members that test them. The runs have a frozen core, and on our test molecules r²SCAN's 2p shifts of Al, Si, P and S were on average 6 to 7% larger than all-electron PySCF's, by up to 0.6 eV, and some metals' were off by as large a share or more. A small shift whose initial- and final-state parts nearly cancel can be off by a larger one. A member with unlike atoms of an element gives the sort that its note names. Unless the quantity names an element, that atom can be of another element from one member to the next, as the one that binds comes first. Outside metals each face has its own zero, its vacuum level, so a change of binding energy between faces includes that of their potentials, and spectra wouldn't show it as it stands. Members can differ in their site and coverage, and their own records have the known errors."], "members": [{"member": "β-Si₃N₄(0001) with 6.0 NH₂ and 6.0 NH per nm²", "note": "1s of F in BF3, bonded to B; its sort is unchecked against measurements", "r²SCAN": 689.77, "HSE06": 689.69, "PBEsol": 689.74}, {"member": "β-Si₃N₄(0001) with 6.0 OH and 6.0 NH per nm²", "note": "1s of F in BF3, bonded to B; the mean of 1 at 690.77 and 2 at 690.66 in r²SCAN; its sort is unchecked against measurements", "r²SCAN": 690.7, "HSE06": 690.63, "PBEsol": 690.69}], "agreement": {"margin": 0.1, "all methods": {"on_each_member's_sign": {"agree": 2, "disagree": 0}, "on_each_pair's_order": {"agree": 1, "disagree": 0}}, "HSE06 against r²SCAN": {"on_each_member's_sign": {"agree": 2, "disagree": 0}, "on_each_pair's_order": {"agree": 1, "disagree": 0}, "mean_difference": -0.075, "mean_absolute_difference_as_percent_of_the_mean_size": 0.0, "mean_absolute_difference_in_changes_between_members_as_percent_of_their_mean_size": 1.1}, "PBEsol against r²SCAN": {"on_each_member's_sign": {"agree": 2, "disagree": 0}, "on_each_pair's_order": {"agree": 1, "disagree": 0}, "mean_difference": -0.02, "mean_absolute_difference_as_percent_of_the_mean_size": 0.0, "mean_absolute_difference_in_changes_between_members_as_percent_of_their_mean_size": 2.2}}}, {"quantity": "shift from free BF3's F bonded to B, in eV", "methods_and_checks": ["Plane-wave PAW DFT in VASP 6.6.1, as the difference of total energies with and without a core hole, corrected on a surface for the hole's periodic images. Each functional takes the same structure, which r²SCAN+rVV10 in our DFT code relaxed, mostly from a learned potential's proposal. Each element's binding energies are tied to one measured line, so the functionals' agreement on their size shows little, and it's their changes between members that test them. The runs have a frozen core, and on our test molecules r²SCAN's 2p shifts of Al, Si, P and S were on average 6 to 7% larger than all-electron PySCF's, by up to 0.6 eV, and some metals' were off by as large a share or more. A small shift whose initial- and final-state parts nearly cancel can be off by a larger one. A member with unlike atoms of an element gives the sort that its note names. Unless the quantity names an element, that atom can be of another element from one member to the next, as the one that binds comes first. Outside metals each face has its own zero, its vacuum level, so a change of binding energy between faces includes that of their potentials, and spectra wouldn't show it as it stands. Members can differ in their site and coverage, and their own records have the known errors."], "members": [{"member": "β-Si₃N₄(0001) with 6.0 NH₂ and 6.0 NH per nm²", "note": "1s of F in BF3, bonded to B; counted from free BF3's F bonded to B; its sort is unchecked against measurements", "r²SCAN": -5.04, "HSE06": -5.12, "PBEsol": -5.05}, {"member": "β-Si₃N₄(0001) with 6.0 OH and 6.0 NH per nm²", "note": "1s of F in BF3, bonded to B; the mean of 1 at -4.03 and 2 at -4.14 in r²SCAN; counted from free BF3's F bonded to B; its sort is unchecked against measurements", "r²SCAN": -4.11, "HSE06": -4.18, "PBEsol": -4.1}], "agreement": {"margin": 0.1, "all methods": {"on_each_member's_sign": {"agree": 2, "disagree": 0}, "on_each_pair's_order": {"agree": 1, "disagree": 0}}, "HSE06 against r²SCAN": {"on_each_member's_sign": {"agree": 2, "disagree": 0}, "on_each_pair's_order": {"agree": 1, "disagree": 0}, "mean_difference": -0.075, "mean_absolute_difference_as_percent_of_the_mean_size": 1.6, "mean_absolute_difference_in_changes_between_members_as_percent_of_their_mean_size": 1.1}, "PBEsol against r²SCAN": {"on_each_member's_sign": {"agree": 2, "disagree": 0}, "on_each_pair's_order": {"agree": 1, "disagree": 0}, "mean_difference": 0.0, "mean_absolute_difference_as_percent_of_the_mean_size": 0.2, "mean_absolute_difference_in_changes_between_members_as_percent_of_their_mean_size": 2.2}}}, {"quantity": "shift from the substrate's own line, of a surface atom that the species has changed, in eV", "methods_and_checks": ["Plane-wave PAW DFT in VASP 6.6.1, as the difference of total energies with and without a core hole, corrected on a surface for the hole's periodic images. Each functional takes the same structure, which r²SCAN+rVV10 in our DFT code relaxed, mostly from a learned potential's proposal. Each element's binding energies are tied to one measured line, so the functionals' agreement on their size shows little, and it's their changes between members that test them. The runs have a frozen core, and on our test molecules r²SCAN's 2p shifts of Al, Si, P and S were on average 6 to 7% larger than all-electron PySCF's, by up to 0.6 eV, and some metals' were off by as large a share or more. A small shift whose initial- and final-state parts nearly cancel can be off by a larger one. A member with unlike atoms of an element gives the sort that its note names. Unless the quantity names an element, that atom can be of another element from one member to the next, as the one that binds comes first. Outside metals each face has its own zero, its vacuum level, so a change of binding energy between faces includes that of their potentials, and spectra wouldn't show it as it stands. Members can differ in their site and coverage, and their own records have the known errors."], "members": [{"member": "β-Si₃N₄(0001) with 6.0 NH₂ and 6.0 NH per nm²", "note": "1s of surface N bonded to 2 H and Si, and to B of the species; its sort is unchecked against measurements", "r²SCAN": 3.16, "HSE06": 3.21, "PBEsol": 2.96}, {"member": "β-Si₃N₄(0001) with 6.0 OH and 6.0 NH per nm²", "note": "1s of surface N bonded to 2 H and 2 Si; its sort is unchecked against measurements", "r²SCAN": 2.58, "HSE06": 2.59, "PBEsol": 2.4}], "agreement": {"margin": 0.1, "all methods": {"on_each_member's_sign": {"agree": 2, "disagree": 0}, "on_each_pair's_order": {"agree": 1, "disagree": 0}}, "HSE06 against r²SCAN": {"on_each_member's_sign": {"agree": 2, "disagree": 0}, "on_each_pair's_order": {"agree": 1, "disagree": 0}, "mean_difference": 0.03, "mean_absolute_difference_as_percent_of_the_mean_size": 1.0, "mean_absolute_difference_in_changes_between_members_as_percent_of_their_mean_size": 6.9}, "PBEsol against r²SCAN": {"on_each_member's_sign": {"agree": 2, "disagree": 0}, "on_each_pair's_order": {"agree": 1, "disagree": 0}, "mean_difference": -0.19, "mean_absolute_difference_as_percent_of_the_mean_size": 6.6, "mean_absolute_difference_in_changes_between_members_as_percent_of_their_mean_size": 3.4}}}]}